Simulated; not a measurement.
{"formula": "RuRh4Al5", "space_group": "P4/mmm", "property": "surface energy and work function", "of": {"face": "(0 0 1)", "terminations": ["Al, with Ru at 1.42 Å beneath it as cut", "Rh, with Al at 1.44 Å beneath it as cut"]}, "method": {"name": "r²SCAN on a slab", "program": "dft", "known_error": "In our r²SCAN tests, work functions were 0.2 eV too low on average and up to 0.7 (37 faces of 16 crystals), and five elements' mean surface energies within 21% of measurement; compounds' are untested."}, "notes": ["The surface stress is rough: in our test on one face of a metal, it went from 0.8 to 1.9 N/m with the mesh and the thickness.", "The cut breaks 45.0 Rh–Al (2.63 Å), 11.3 Al–Al (3.01 Å) and 11.3 Ru–Rh (2.99 Å) bonds per nm², for the two new faces together.", "The slab's two sides differ, so its energy and stress are their means, and any pair of numbers is in the order of the terminations.", "The slab is bare and stoichiometric. A learned potential (PET-OMat) chose its cut and starting positions, from which r²SCAN relaxed it, with its middle held. A reconstruction may have been missed, and no other thickness was tried."], "values": {"mean_surface_energy_J_per_m2": 2.64, "work_function_eV": [2.87, 4.19], "mean_tensile_surface_stress_averaged_over_directions_N_per_m": 0.1, "outer_atoms_move_out_from_slab_middle_A": [{"Al": -0.12}, {"Rh": -0.14}]}, "structure": {"cell": {"a": 2.981, "c": 14.854}, "sites": [["Ru", "1a", 0, 0, 0], ["Rh", "2g", 0, 0, 0.2012], ["Rh", "2g", 0, 0, 0.4003], ["Al", "1d", 0.5, 0.5, 0.5], ["Al", "2h", 0.5, 0.5, 0.0957], ["Al", "2h", 0.5, 0.5, 0.2981]], "relaxed_in": "r²SCAN", "starting_structure": "a calculated one from the Open Quantum Materials Database", "slab": {"atoms": 10, "thickness_A": 14.9, "surface_cell": {"a": 2.98, "b": 2.98, "gamma": 90.0}}}, "ground_state": {"method": "r²SCAN", "program": "dft", "energy_above_hull_meV_per_atom": 16, "magnetic_order": "none"}, "notes_on_the_results": {"notes": ["Another cut of this face gives 2.65 J/m²."]}, "run_times": {"this_property": ["The learned potential PET-OMat, first guess at the structure, which DFT may not use (10 atoms): 9 s on 4 vCPUs (AMD EPYC).", "The learned potential PET-OMat, screening and relaxations of candidate slabs, 3 runs (at most 112 atoms): from 19 s (1 face) to 2.2 min (15 faces) on 16 vCPUs, summing to 3.3 min.", "r²SCAN relaxation in a fixed cell, 5 runs (cell with vacuum): from 8 s (10 atoms, 169 k-points, 4 steps) to 58 s (40 atoms, 39 k-points, 5 steps) on 16 vCPUs (AMD EPYC), summing to 2.7 min.", "r²SCAN single point, 8 runs: from 9 s (10 atoms, 1,805 k-points) to 79 s (40 atoms, 76 k-points, cell with vacuum) on 16 vCPUs, summing to 4.8 min.", "r²SCAN single point (10 atoms, 361 k-points, cell with vacuum): 24 s on 4 vCPUs (AMD EPYC).", "Together these used 2.9 vCPU-hours.", "These runs were for 5 cuts of its faces together."]}}